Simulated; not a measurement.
{"formula": "InNbF6", "space_group": "Fm-3m", "property": "surface energy and band edges", "of": {"face": "(1 1 1)", "termination": "half a plane of In, with 3 F at 1.60 Å beneath it as cut"}, "method": {"name": "r²SCAN on a slab", "program": "dft"}, "notes": ["The cut leaves half of one plane on each side, and a face that ends in a whole plane can have very different values.", "The cut breaks 7.9 In–F (2.77 Å) bonds per nm², for the two new faces together.", "The slab is bare and stoichiometric. A learned potential (PET-OMat) chose its cut and starting positions, from which r²SCAN relaxed it, with its middle held.", "The remaining notes are on the crystal's structure and ground state.", "The gap of a halide in r²SCAN is typically 25 to 35% too narrow, by our tests."], "caution": "Some of these results are doubtful; see the notes after them.", "structure": {"cell": {"a": 9.357}, "sites": [["In", "4a", 0, 0, 0], ["Nb", "4b", 0.5, 0.5, 0.5], ["F", "24e", 0.2963, 0, 0]], "relaxed_in": "r²SCAN", "starting_structure": "a calculated one from the Alexandria database", "slab": {"atoms": 48, "thickness_A": 16.2, "surface_cell": {"a": 6.62, "b": 11.46, "gamma": 90.0}}}, "values": {"surface_energy_J_per_m2": null, "ionisation_energy_eV": null, "electron_affinity_eV": null}, "ground_state": {"method": "r²SCAN", "program": "dft", "energy_above_hull_meV_per_atom": 32, "magnetic_order": "none"}, "notes_on_the_results": {"notes": ["More than 3.5 Å below the face, neighbouring atoms move 1.5 Å against each other as the slab relaxes, so it may no longer be a piece of this crystal. So its figures are unreliable, and none is given as a value.", "The remaining notes are on the crystal's structure and ground state.", "The crystal lies 32 meV per atom above another structure of this formula, one from our own calculations in space group P2/c."], "on_the_method": {"known_error": "None applies, since it gives no value."}}, "run_times": {"this_property": ["The learned potential PET-OMat, first guess at the structure, which DFT may not use (8 atoms): 7 s on 4 vCPUs (AMD EPYC).", "The learned potential PET-OMat, screening and relaxations of candidate slabs, 3 runs (at most 128 atoms): from 1.8 min (1 face) to 6.1 min (9 faces) on 16 vCPUs, summing to 9.8 min.", "r²SCAN relaxation in a fixed cell, 5 runs (cell with vacuum): from 14 s (24 atoms, 9 k-points, 5 steps) to 75 s (48 atoms, 6 k-points, 11 steps) on 16 vCPUs (Intel Xeon), summing to 3.0 min.", "r²SCAN single point, 7 runs: from 17 s (8 atoms, 96 k-points) to 1.7 min (32 atoms, 12 k-points, cell with vacuum) on 4 vCPUs (Intel Xeon), summing to 4.5 min.", "r²SCAN single point, 3 runs (cell with vacuum): from 14 s (48 atoms, 12 k-points) to 27 s (40 atoms, 16 k-points) on 16 vCPUs, summing to 56 s.", "r²SCAN single point with band energies, 2 runs (cell with vacuum): 15 s (40 atoms, 16 k-points, bands at 10 k-points) and 25 s (48 atoms, 12 k-points, bands at 14 k-points) on 16 vCPUs (AMD EPYC).", "r²SCAN single point with band energies, 2 runs (8 atoms, bands at 1 k-point): 8 s (3×3×3 k-mesh) and 9 s (4×4×4 k-mesh) on 4 vCPUs (Intel Xeon).", "HSE06 single point with band energies (8 atoms, 3×3×3 k-mesh, bands at 1 k-point): 7 s on 16 vCPUs (Intel Xeon).", "HSE06 single point, 2 runs (4 k-points, cell with vacuum): 13 s (24 atoms) and 54 s (32 atoms) on 16 vCPUs.", "Together these used 4.5 vCPU-hours.", "These runs were for 3 cuts of its faces together."]}}